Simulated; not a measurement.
{"formula": "C6H5BrN2O", "space_group": "P2_1/c", "property": "Bader charges", "method": {"name": "r²SCAN+rVV10, with Bader's analysis of the density", "program": "our DFT code", "known_error": "In our tests on over 100 crystals, our DFT code's and VASP's mean charges of an element differed by 0.01 e in the median, and by about 0.3 e at most, in perchlorates, where our DFT code's match a calculation with all the electrons."}, "notes": ["Sites are numbered by element in the order of the structure's list, and are given only where an element's atoms differ by 0.05 e or more.", "A Bader charge is not an oxidation state: in a salt it's usually smaller, and in an alloy it also counts how the atoms share the space.", "Our own script averages the atoms' charges, and gives any maximum of the density on a bond between two like atoms of a non-metal or metalloid to those atoms.", "The remaining notes are on the crystal's structure and ground state.", "In a crystal of molecules, the gap in r²SCAN+rVV10 was typically 35 to 45% narrower than by G₀W₀ in our tests."], "values": {"mean_charges_e": {"C": 0.45, "H": 0.26, "O": -1.27, "N": -1.32, "Br": -0.1}, "charges_of_unlike_sites_e": {"C1": 1.57, "C2": 0.53, "C3": 0.0, "C4": -0.01, "C5": 0.59, "C6": 0.02, "H1": 0.51, "H2": 0.5, "H3": 0.1, "H4": 0.12, "H5": 0.09}, "mean_basin_volumes_Å3": {"C": 9.2, "H": 4.8, "O": 17.5, "N": 16.1, "Br": 37.5}}, "structure": {"cell": {"a": 12.791, "b": 6.322, "c": 8.341, "beta": 98.14}, "sites": [["C", "4e", 0.1052, 0.098, 0.1435], ["C", "4e", 0.1843, 0.5167, 0.5598], ["C", "4e", 0.1943, 0.7341, 0.5755], ["C", "4e", 0.2704, 0.6641, -0.0001], ["C", "4e", 0.3203, 0.0021, 0.9143], ["C", "4e", 0.3372, 0.7155, 0.4195], ["H", "4e", 0.0184, 0.135, 0.638], ["H", "4e", 0.092, 0.1638, 0.4756], ["H", "4e", 0.1427, 0.6806, 0.1451], ["H", "4e", 0.2782, 0.4933, 0.0042], ["H", "4e", 0.3993, 0.7128, 0.8625], ["O", "4e", 0.0755, 0.019, 0.2657], ["N", "4e", 0.072, 0.216, 0.5824], ["N", "4e", 0.2455, 0.101, 0.9764], ["Br", "4e", 0.4139, 0.1776, 0.8123]], "relaxed_in": "r²SCAN+rVV10", "starting_structure": "a measured one from the Crystallography Open Database"}, "ground_state": {"method": "r²SCAN+rVV10", "program": "our DFT code", "energy_above_hull_meV_per_atom": 263, "magnetic_order": "none"}, "notes_on_the_results": {"notes": ["The remaining notes are on the crystal's structure and ground state.", "Its volume ends 6% smaller than in the measured structure from which it began. The calculation leaves out thermal and zero-point expansion."]}, "run_times": {"this_property": ["Our DFT code, r²SCAN+rVV10 single point with Bader charges (60 atoms, 60 k-points): 33 s on 16 vCPUs (AMD EPYC)."]}}